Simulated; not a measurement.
{"formula": "GeO2", "space_group": "P3_121", "property": "relaxed structure and ground state", "method": {"name": "PBE0", "program": "dft", "in_general": "The crystal is relaxed with density functional theory in a plane-wave PAW code, using PBE0, a hybrid functional with a quarter of exact exchange, with spin. DFT starts from a learned potential's guess (PET-MAD or PET-OMat) where that lies near the starting structure, and from the starting structure too where the guess goes far. A few collinear magnetic orders are tried wherever a moment survives, and the relaxation keeps the starting symmetry unless such an order lowers it. All this is at 0 K, for perfectly ordered crystals, without zero-point energy, spin–orbit coupling, a Hubbard U or long-range dispersion forces. Here r²SCAN relaxes each crystal first and searches its magnetic orders. PBE0 then relaxes it again on a coarser k-mesh, and its energy is corrected to the usual mesh by the change that r²SCAN shows between the two. In HSE06, where we tested it, that leaves an error of about 2 meV per atom in an insulator, and up to 20 in a metal. Where both functionals give a crystal no moments and a gap of over 0.15 eV, and r²SCAN shows that the coarser mesh displaces its structure, that is corrected in the same way."}, "structure": {"cell": {"a": 5.064, "c": 5.698}, "sites": [["Ge", "3a", 0.456, 0, "1/3"], ["O", "6c", 0.1058, 0.7046, 0.4285]], "relaxed_in": "PBE0", "starting_structure": "a measured one from the Crystallography Open Database", "before_relaxation": {"space_group": "P3_121", "cell": {"a": 4.989, "c": 5.653}, "sites": [["Ge", "3a", 0.4512, 0, "1/3"], ["O", "6c", 0.0952, 0.6978, 0.4238]]}}, "values": {"volume_Å3_per_atom": 14.06, "density_g_per_cm3": 4.12, "formation_energy_eV_per_atom": -1.687, "band_gap_eV": 6.23, "least_direct_gap_eV": 6.32, "magnetic_order": "none"}, "measured": ["Measured at 298 K: a = 4.989 Å and c = 5.653 Å (Lignie et al., Journal of Applied Crystallography, 2012; COD 2300365). The relaxed volume is 3.9% larger. In the measured cell, the relaxed fractional coordinates put every atom within 0.06 Å of its measured place."], "notes_on_the_results": {"notes": ["Relaxed GeO₂: space group P3_121, 9 atoms in the primitive cell, 14.06 Å³ per atom, 4.12 g/cm³", "Neighbours: Ge has 4 O at 1.74 Å [GeO₄ tetrahedron]. O has 2 Ge at 1.74 Å (133° apart). The shortest Ge–Ge distance is 3.19 Å.", "Formation energy: −1.687 eV per atom, from Ge (space group Fd-3m) and O₂ molecules.", "Magnetism: no moments.", "r²SCAN had relaxed the crystal to 13.59 Å³ per atom.", "Band gap (PBE0): 6.23 eV, indirect, from K to Γ. The least direct gap is 6.32 eV, at Γ. On this structure r²SCAN's gap is 4.23 eV, and its least direct gap is 4.32 eV."]}, "run_times": {"this_calculation": ["r²SCAN single point, 4 runs (9 atoms): from 6 s (36 k-points) to 33 s (448 k-points) on 4 vCPUs, summing to 57 s.", "r²SCAN relaxation (9 atoms, 100 k-points, 6 steps): 11 s on 4 vCPUs (Intel Xeon Platinum 8375C).", "PBE0 relaxation (9 atoms, 36 k-points, 5 steps): 12 s on 16 vCPUs (AMD EPYC).", "r²SCAN single point with band energies, 2 runs (9 atoms, 100 k-points): 5 s (bands at 17 k-points) and 8 s (bands at 75 k-points) on 4 vCPUs (AMD EPYC).", "PBE0 single point with band energies (9 atoms, 4×4×4 k-mesh, bands at 3 k-points): 32 s on 16 vCPUs (Intel Xeon).", "Together these used 17 vCPU-minutes."]}}